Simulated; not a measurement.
{"formula": "BaCa2Au4", "space_group": "Immm", "property": "Mössbauer parameters", "of": {"nucleus": "197Au"}, "method": {"name": "r²SCAN", "program": "dft", "known_error": "Those of linear gold(I) were 11 to 38% too small, and those of square-planar gold(III) up to 1.9 mm/s off, most of all where the measured one is near zero."}, "notes": ["Spin–orbit coupling is left out, which can move the gradients at and beside Au. In our tests it moved some heavy elements' by next to nothing, and Bi's in Bi₂Se₃ by over half.", "The line was fitted to shifts from −1.47 to +2.45 mm/s, so one outside that range may be further off."], "values": {"sites": {"Au1": {"isomer_shift_mm_per_s": null, "quadrupole_splitting_mm_per_s": 2.77, "Vzz_1e21_V_per_m2": 24.2, "asymmetry": 0.71, "Vzz_axis": "along a"}, "Au2": {"isomer_shift_mm_per_s": null, "quadrupole_splitting_mm_per_s": 1.63, "Vzz_1e21_V_per_m2": 14.3, "asymmetry": 0.68, "Vzz_axis": "along a"}}}, "structure": {"cell": {"a": 4.099, "b": 4.575, "c": 19.869}, "sites": [["Ba", "2a", 0, 0, 0], ["Ca", "4j", 0.5, 0, 0.3118], ["Au", "4i", 0, 0, 0.4274], ["Au", "4j", 0.5, 0, 0.1591]], "relaxed_in": "r²SCAN", "starting_structure": "a calculated one from the Alexandria database"}, "ground_state": {"method": "r²SCAN", "program": "dft", "energy_above_hull_meV_per_atom": 2, "magnetic_order": "none"}, "notes_on_the_results": {"notes": ["The parameters are for atoms at rest. Velocities are for the γ ray of 77.3 keV. The splitting has the sign of eQVzz, for the ground level's tabulated quadrupole moment Q of +547 mb (Stone, IAEA, INDC(NDS)-0833, 2021). A site's number counts its element's sites in the structure's order.", "At Au1 the isomer shift comes out as +6.35 mm/s.", "At Au2 the isomer shift comes out as +6.31 mm/s.", "By Löwdin's projections in the DFT code, Au1's d orbitals hold 9.73 electrons, and dxy + dx²−y² − (dxz + dyz)/2 − dz² is 0.00, with z along the axis of Vzz; Au2's d orbitals hold 9.73 electrons, and dxy + dx²−y² − (dxz + dyz)/2 − dz² is −0.02, with z along the axis of Vzz. These counts move charge from anions to cations, so they compare only between sites with like neighbours, and to about 0.03 electron. A positive imbalance makes Vzz more positive, but uneven p orbitals, which aren't counted, often outweigh it.", "The isomer shift is against a source in Pt, from the density at the nucleus by a straight line that is fitted to the measured shifts of 12 sites. It misses those by nearly a fifth of their range, so the shift isn't given as a value."]}, "run_times": {"this_property": ["r²SCAN single point with electric field gradients (7 atoms, 2,160 k-points): 82 s on 4 vCPUs (Intel Xeon).", "r²SCAN single point with electric field gradients on a coarser k-mesh as a check (7 atoms, 1,024 k-points): 68 s on 4 vCPUs (Intel Xeon).", "r²SCAN single point (7 atoms, 480 k-points): 30 s on 4 vCPUs (AMD EPYC).", "Together these used 12 vCPU-minutes."]}}